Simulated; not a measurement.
{"formula": "Rb2HgAuCl6", "space_group": "C2/m", "property": "effective masses", "method": {"name": "r²SCAN+rVV10 without spin–orbit coupling or phonons, as the bare bands' conductivity masses, averaged over each edge's carriers at 300 K", "program": "The DFT code and BoltzTraP2 26.3.1", "known_error": "We have no test on magnets, whose masses depend strongly on the functional."}, "notes": ["A carrier's mass is the harmonic mean over directions.", "The distance to the next band is the least at one k-point, among the states within 0.1 eV of the edge.", "Spin–orbit coupling on its heavy atoms can change the masses markedly.", "The moments are held in their order, which a real crystal may have lost at 300 K. Another order, even of nearly the same energy, can halve or double a heavy mass.", "Values are capped at 50 mₑ. A heavier mass is only rough, and the interpolation's noise can make it far too light.", "The remaining notes are on the crystal's structure and ground state.", "Without a U, the gap in r²SCAN+rVV10 of a compound with moments on an open d shell can be several times too narrow.", "r²SCAN+rVV10 can choose the wrong magnetic order, or give one to a crystal that really has none."], "caution": "Some of these results are doubtful; see the notes after them.", "structure": {"cell": {"a": 11.975, "b": 7.101, "c": 7.842, "beta": 119.61}, "sites": [["Rb", "4i", 0.2251, 0, 0.7155], ["Hg", "2a", 0, 0, 0], ["Au", "2d", 0, 0.5, 0.5], ["Cl", "4i", 0.2249, 0, 0.1359], ["Cl", "8j", 0.0425, 0.2593, 0.3185]], "relaxed_in": "r²SCAN+rVV10", "starting_structure": "a calculated one from the Alexandria database"}, "values": {"electron_mass_mₑ": 2.5, "electron_masses_by_direction_mₑ": {"along b": 1.1, "at 21° from the normal to the ab plane": 5.0, "at 2° from [10−1]": 23}, "electron_density_of_states_mass_mₑ": 4.6, "effective_density_of_conduction_states_at_300_K_per_cm3": 2.5e+20, "distance_to_the_next_conduction_band_of_its_spin_eV": 1.5, "hole_mass_mₑ": 2.7, "hole_masses_by_direction_mₑ": {"along b": 1.0, "along c": 7.8, "normal to the bc plane": "over 50"}, "hole_density_of_states_mass_mₑ": 5.3, "effective_density_of_valence_states_at_300_K_per_cm3": 3.1e+20, "distance_to_the_next_valence_band_of_its_spin_eV": 1.46}, "ground_state": {"method": "r²SCAN+rVV10", "program": "dft", "energy_above_hull_meV_per_atom": 38, "magnetic_order": "antiferromagnetic"}, "notes_on_the_results": {"notes": ["Holes: 1.03 mₑ along b, 7.84 along c and 240 normal to the bc plane, with a harmonic mean of 2.73. Their density-of-states mass, with all bands and valleys, is 5.33 mₑ. At the edge's own wavevector, the next band of its spin lies 1.80 eV lower. Among the states within 0.1 eV of the edge, that vertical distance falls to about 1.46 eV.", "The gap of these bands, 0.38 eV, is well under HSE06's, 1.21, so their edges may be other states than the real ones, or have other shapes.", "The magnetic cell is twice as large as the crystal's primitive cell. That folds the bands, so the next band can be the same one, brought from another wavevector.", "The remaining notes are on the crystal's structure and ground state.", "The crystal's relaxation began in space group I4/mmm with 10 atoms in the primitive cell, and didn't keep that symmetry."]}, "run_times": {"this_property": ["r²SCAN+rVV10 single point with band energies, 6 runs (20 atoms, 256 k-points, spin-polarised): from 24 s (bands at 32 k-points) to 3.4 min (bands at 320 k-points) on 16 vCPUs, summing to 10 min.", "BoltzTraP2, band interpolation and Boltzmann transport (20 atoms, 4 bands, 478 irreducible k-points): 4 s on 4 vCPUs (AMD EPYC).", "Together these used 2.7 vCPU-hours."]}}